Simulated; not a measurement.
{"material": "amorphous Al₈₁Hf₁₉ oxide", "family": "amorphous high-κ oxides", "design": {"base": "Al", "second": "Hf", "second_percent": 19, "third": null, "third_percent": 0, "fourth": null, "fourth_percent": 0, "nitrogen": 0}, "nominal_atomic_percent": {"Al": 31.21, "Hf": 7.32, "O": 61.46}, "method": "The learned potential PET-MAD-S 1.6 cooled 6 melts of about 102 atoms (starting temperature 3100 to 3700 K) at 69 to 81 K/ps, with its pressure corrected to DFT's, to 45% of their starting temperature, and then to 300 K in a few ps. r²SCAN+rVV10 then relaxed each glass's atoms and volume at 0 K. Springs kept the hot anions from pairing. So fast a quench leaves more disorder than a real glass has, and the composition may really crystallise or unmix. VASP then calculated the cells in r²SCAN+rVV10 at one k-point, without spin. A cell counts as relaxed if no force is over 0.15 eV/Å. A learned potential proposes how the ions follow a strain or a field, and directions in which it slides are pinned. That can leave one cell's modulus a fifth too high. The moduli are Voigt's averages, an upper bound. Neighbours are counted within 1.32 times the cation's usual distance to its three nearest anions, and their means are over the cations. The mean bond length averages each kind of bond's median. The formation energy is from the elements' crystals and molecules, whose runs had their own cutoff and k-meshes, with no correction. The electrons' responses are plain r²SCAN's. The spectrum is of independent electrons on a finer mesh, with the empty bands raised by HSE06's shift. Tauc's line is fitted where α is 30,000 to 200,000 per cm, and no gap is given where it ends well below the cells' lowest transitions. The index is at 633 nm, from ε∞ in a finite field, with that spectrum's dispersion.", "check_against_measurements": {"summary": "Against measurements on dense films and bulk glasses of oxides and oxynitrides, this method's mean error, and its root-mean-square error in a change, were: density 1% low and 5% (45 cases); Young's modulus 18% low and 21% (29 cases); index 1% high and 3% (34 cases); dielectric constant κ 3% low and 37% (76 cases); Tauc gap 13% low and 23% (31 cases, and 1 with no value). Over amorphous materials of all sorts, they were 1% high and 2% for 50 bond lengths, and 1% high and 13% for 53 coordination numbers. No formation energy or thermal conductivity was compared.", "properties": {"density": {"bar": "met", "least_change_taken_as_resolved": "12%"}, "Young's modulus": {"bar": "missed, with an error in a change of 21% (23% among films), against a bar of 11% and 64% for predicting no change", "least_change_taken_as_resolved": "26%"}, "refractive index": {"bar": "missed, with an error in a change of 4.1% among films, against a bar of 3.5% and 19% for predicting no change", "least_change_taken_as_resolved": "7%"}, "dielectric constant κ": {"bar": "missed, with an error in a change of 37% (45% among films), against a bar of 15% and 90% for predicting no change", "least_change_taken_as_resolved": "57%"}, "Tauc gap": {"bar": "missed, with an error in a change of 23%, against a bar of 9% and 39% for predicting no change", "least_change_taken_as_resolved": "26%"}, "mean bond length": {"bar": "missed, with an error in a change of 2.7% among films, against a bar of 2% and 22% for predicting no change", "least_change_taken_as_resolved": "4%"}, "mean coordination number": {"bar": "missed, with an error in a change of 13% (15% among films), against a bar of 10% and 69% for predicting no change", "least_change_taken_as_resolved": "17%"}}}, "density_g_per_cm3": {"mean": 4.721, "standard_error": 0.051, "cells": 6}, "youngs_modulus_gpa": {"mean": 161.854, "standard_error": 5.308, "cells": 6}, "refractive_index": {"mean": 1.769, "standard_error": 0.003, "cells": 4}, "static_dielectric_constant": {"mean": 10.072, "standard_error": 0.235, "cells": 4}, "tauc_gap_ev": {"mean": 5.869, "standard_error": 0.065, "cells": 4}, "mean_coordination": {"mean": 4.987, "standard_error": 0.046, "cells": 6}, "mean_bond_length_angstrom": {"mean": 1.885, "standard_error": 0.007, "cells": 6}, "formation_energy_ev_per_atom": {"mean": -3.336, "standard_error": 0.008, "cells": 6}, "reuss_lower_bound_on_youngs_modulus_gpa": 150.544, "neighbours": {"Al": {"O": {"number": 4.646, "median_distance_angstrom": 1.811}}, "Hf": {"O": {"number": 6.444, "median_distance_angstrom": 2.114}}, "O": {"Al": {"number": 2.36, "median_distance_angstrom": 1.811}, "Hf": {"number": 0.767, "median_distance_angstrom": 2.114}}}, "spectrum": {"note": "Near and below the gap it includes the defect states that so fast a quench leaves.", "photon_energy_ev": [4.9, 5.4, 5.9, 6.4, 6.9, 7.4, 7.9, 8.4, 8.9], "epsilon_2": [0.0, 0.0, 0.041, 0.183, 0.54, 1.056, 1.558, 2.022, 2.29]}, "notes_on_the_results": {"remarks": ["HSE06's highest filled and lowest empty levels at Γ, which may be a defect's, lie 5.51, 5.66, 5.49, 5.44 eV apart in the cells. It puts the six levels on each side of the gap 1.19 eV further apart, on average, than r²SCAN does.", "Tauc's line is fitted to the cells' mean r²SCAN spectrum of independent electrons, raised by that much, where α is 30,000 to 200,000 cm⁻¹. α first reaches 10,000 cm⁻¹ at 6.05 eV and 100,000 cm⁻¹ at 7.00 eV.", "The cells' own indices are 1.765, 1.776, 1.765, 1.771, and those cells' mean density is 4.683 g/cm³."]}, "run_times": ["melt and quench on the learned potential PET-MAD-S 1.6 (with VASP's single points, to correct its pressure), 6 runs (101 to 104 atoms): 5,452 to 6,946 s each on 4 vCPUs (AMD EPYC).", "r²SCAN+rVV10 relaxation in VASP, 6 runs (101 to 104 atoms): 208 to 394 s each on 16 vCPUs (AMD EPYC, Intel Xeon).", "r²SCAN response to a field in VASP, 4 runs (101 to 104 atoms): 683 to 1,228 s each on 16 vCPUs (AMD EPYC, Intel Xeon).", "r²SCAN+rVV10 force constants in VASP, 4 runs (101 to 104 atoms): 457 to 746 s each on 16 vCPUs (AMD EPYC, Intel Xeon).", "r²SCAN+rVV10 elastic constants in VASP, 6 runs (101 to 104 atoms): 639 to 912 s each on 16 vCPUs (AMD EPYC, Intel Xeon).", "HSE06 levels in VASP, 4 runs (101 to 104 atoms): 165 to 255 s each on 16 vCPUs (AMD EPYC).", "r²SCAN optical spectrum in VASP, 4 runs (101 to 104 atoms): 338 to 632 s each on 16 vCPUs (AMD EPYC, Intel Xeon)."]}